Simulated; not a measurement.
{"formula": "PtCu3", "space_group": "Pm-3m", "property": "relaxed structure and ground state", "method": {"name": "r²SCAN+D3", "program": "dft", "in_general": "The crystal is relaxed with density functional theory in a plane-wave PAW code, using r²SCAN+D3, with spin. That is r²SCAN, a meta-GGA functional, with the D3(BJ) correction for dispersion forces. DFT starts from a learned potential's guess (PET-MAD or PET-OMat) where that lies near the starting structure, and from the starting structure too where the guess goes far. A few collinear magnetic orders are tried wherever a moment survives, and the relaxation keeps the starting symmetry unless such an order lowers it. All this is at 0 K, for perfectly ordered crystals, without zero-point energy, spin–orbit coupling or a Hubbard U. D3 adds an attraction between pairs of atoms, whose strength goes by their elements and their numbers of neighbours. It is used with Becke–Johnson damping and without its three-body term. D4 has one, but its pair terms differ too, since they depend on charges and have other fitted numbers. In the binding between layers, chains or molecules, that difference outweighed the triples in about half of 38 crystals that we compared. For some elements the pairs' strength can change abruptly with the number of neighbours, which put steps of up to 75 meV per atom in the energies of their measured crystals as we scaled the cells. Such steps turned up with Cr, Mn, Fe, Co, Ni, Ge, Mo, Tc, Ru, Pd, In, Sn, W, Re, Tl and Pb, though seldom with some of them."}, "values": {"volume_Å3_per_atom": 12.25, "density_g_per_cm3": 13.07, "formation_energy_eV_per_atom": -0.153, "band_gap_eV": 0.0, "magnetic_order": "none"}, "structure": {"cell": {"a": 3.66}, "sites": [["Pt", "1a", 0, 0, 0], ["Cu", "3c", 0, 0.5, 0.5]], "relaxed_in": "r²SCAN+D3", "starting_structure": "a calculated one from the Materials Project", "before_relaxation": {"space_group": "Pm-3m", "cell": {"a": 3.683}, "sites": [["Pt", "1a", 0, 0, 0], ["Cu", "3c", 0, 0.5, 0.5]]}}, "notes_on_the_results": {"notes": ["Relaxed PtCu₃: space group Pm-3m, 4 atoms in the primitive cell, 12.25 Å³ per atom, 13.07 g/cm³", "Neighbours: Pt has 12 Cu at 2.59 Å [cuboctahedron]. Cu has 4 Pt at 2.59 Å and 8 Cu at 2.59 Å [cuboctahedron]. The shortest Pt–Pt distance is 3.66 Å.", "Formation energy: −0.153 eV per atom, from fcc Pt (space group Fm-3m) and fcc Cu (space group Fm-3m).", "Magnetism: no moments. No lower state came from starting with parallel spins.", "Band gap (r²SCAN+D3): none, so it is a metal. The density of states at the Fermi level, averaged over about 0.1 eV, is 0.39 per eV per atom."]}, "run_times": {"this_calculation": ["r²SCAN+D3 single point, 4 runs (4 atoms): from 4 s (256 k-points, spin-polarised) to 4 s (686 k-points, spin-polarised, light settings) on 4 vCPUs (AMD EPYC), summing to 16 s.", "r²SCAN+D3 relaxation, 2 runs (4 atoms, 5 steps): 6 s (686 k-points) and 11 s (4,394 k-points) on 4 vCPUs (AMD EPYC).", "r²SCAN+D3 single point with band energies (4 atoms, 864 k-points, bands at 176 k-points): 5 s on 4 vCPUs (AMD EPYC).", "s-dftd3, D3 dispersion energies at several volumes (4 atoms): 1 s on 4 vCPUs (AMD EPYC).", "Together these used 2.6 vCPU-minutes."]}}